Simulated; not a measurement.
{"series": "H, at the dangling bond that H127 leaves in a stack of SiO₂ on Si(110), and in stacks of the same bonding, by the channel's share of Ge", "what_changes": "the channel's share of Ge", "about": "These values are gathered from the members' own records, and the series may have further members that aren't given here. A pair of members is compared in the methods that have both. The methods disagree on it if two put it in opposite orders, each by more than any stated margin, and it's otherwise too close to tell if one is within that margin. Signs are counted likewise. A percentage is null where the mean size is within the margin. Agreement between methods doesn't show that they're right.", "quantities": [{"quantity": "the binding energy against the free atoms or radicals, in eV, with the Fermi level at mid-gap in the material that each member names", "methods_and_checks": [{"for": ["0%: a dangling bond on Si, backed by three O, with Si"], "about": "Plane-wave PAW DFT, with waves that fade out about a cutoff of 510 eV and end at 561, the one k-point (¼, ¼, ¼) and 0.01 eV of Gaussian smearing. The meta-GGA r²SCAN and the screened hybrid HSE06 each relaxed all the atoms, at a fixed lattice. The learned potential PET-MAD proposed the forms. Each defect is in its lowest held charge, and a group such as OH is whole unless a note says otherwise. A layer's band edges are calculated apart, in the same functional on a k-mesh, and lined up by the potential at its inner atoms. They are the bulk material's, and lack a thin layer's confinement, though a monolayer's are those of the lone sheet. A crystal's have r²SCAN's shift from spin–orbit coupling, which nothing else has, and a glass's lie in the tails of its bands. Against 10 measured activation energies of H₂'s reaction with dangling bonds and of the H's loss, with zero-point terms, HSE06 was 0.35 eV off on average (16% of their size). That missed our marks, but beat predicting no change between like cases. The others' mean misses were: HISS 0.36 eV (17%), r²SCAN 0.39 eV (18%). At the Si and Ge of a channel, its barriers counted from H₂ in the gas were on average 0.33 eV too low (21%), and its energies to free an H atom 0.48 eV too high (18%). Some of the measured barriers count from H₂ dissolved in the oxide, which could move that first error by 0.1 eV (6%) either way. Those are all in Si, SiGe, SiC or SiO₂, and no other material's, passivant's or step's energy was checked. r²SCAN's anharmonic X–H stretches were on average 2.6% from 12 measured ones, some of them on free surfaces. That failed our check, as it did no better between like cases than predicting no change. Against 10 measured levels of dangling bonds at Si and SiC under SiO₂, HSE06 was 0.58 eV off on average (28% of the gap). That failed our check, as it did no better between like cases than predicting no change. On Si its +1/0 levels were on average 0.31 eV too low (28%), and its 0/−1 levels 0.13 eV too high (12%). On SiC those of a C adatom over a second-layer C, which may not be the measured centre, were 2.01 eV too high (62%). Against 46 measured levels of main-group defects in bulk crystals, placed in the middle of such stacks' channels, HSE06 gave a value for 43, and was 0.13 eV off on average (7% of the gap). That missed our marks, but beat predicting no change between like cases. Against 24 measured levels of transition metals placed likewise, HSE06 was 0.18 eV off on average (13% of the gap). That passed our check. Against 9 measured levels in insulators, which are less surely assigned, HSE06 gave a value for 7, and was 0.54 eV off on average (8% of the insulator's calculated gap), mostly too low. That missed our marks, but beat predicting no change between like cases. Against 36 measured valence offsets at insulators, HSE06 was 0.73 eV off on average (36% of their size), mostly too low. That missed our marks, but beat predicting no change between like cases. HSE06's isotropic hyperfine couplings were a median of 22% from 9 measured ones. That missed our marks, but beat predicting no change between like cases. For SiO₂ on Si(110), the HSE06 barrier for holes from Si into amorphous SiO₂, as a mean over its interfaces, is 0.91 eV (20%) under the median of 4 laboratories' measurements. For SiO₂ on Si(110), the HSE06 barrier for electrons from the valence edge of Si into amorphous SiO₂, as a mean over its interfaces, is 0.33 eV (8%) under the median of 2 laboratories' measurements."}, {"for": ["25%: a dangling bond on Si, backed by three O, with Si₀.₇₅Ge₀.₂₅"], "about": "Plane-wave PAW DFT, with waves that fade out about a cutoff of 510 eV and end at 561, the one k-point (¼, ¼, ¼) and 0.01 eV of Gaussian smearing. The meta-GGA r²SCAN and the screened hybrid HSE06 each relaxed all the atoms, at a fixed lattice. The learned potential PET-MAD proposed the forms. Each defect is in its lowest held charge, and a group such as OH is whole unless a note says otherwise. A layer's band edges are calculated apart, in the same functional on a k-mesh, and lined up by the potential at its inner atoms. They are the bulk material's, and lack a thin layer's confinement, though a monolayer's are those of the lone sheet. A crystal's have r²SCAN's shift from spin–orbit coupling, which nothing else has, and a glass's lie in the tails of its bands. Against 10 measured activation energies of H₂'s reaction with dangling bonds and of the H's loss, with zero-point terms, HSE06 was 0.35 eV off on average (16% of their size). That missed our marks, but beat predicting no change between like cases. The others' mean misses were: HISS 0.36 eV (17%), r²SCAN 0.39 eV (18%). At the Si and Ge of a channel, its barriers counted from H₂ in the gas were on average 0.33 eV too low (21%), and its energies to free an H atom 0.48 eV too high (18%). Some of the measured barriers count from H₂ dissolved in the oxide, which could move that first error by 0.1 eV (6%) either way. Those are all in Si, SiGe, SiC or SiO₂, and no other material's, passivant's or step's energy was checked. r²SCAN's anharmonic X–H stretches were on average 2.6% from 12 measured ones, some of them on free surfaces. That failed our check, as it did no better between like cases than predicting no change. Against 10 measured levels of dangling bonds at Si and SiC under SiO₂, HSE06 was 0.58 eV off on average (28% of the gap). That failed our check, as it did no better between like cases than predicting no change. On Si its +1/0 levels were on average 0.31 eV too low (28%), and its 0/−1 levels 0.13 eV too high (12%). On SiC those of a C adatom over a second-layer C, which may not be the measured centre, were 2.01 eV too high (62%). Against 46 measured levels of main-group defects in bulk crystals, placed in the middle of such stacks' channels, HSE06 gave a value for 43, and was 0.13 eV off on average (7% of the gap). That missed our marks, but beat predicting no change between like cases. Against 24 measured levels of transition metals placed likewise, HSE06 was 0.18 eV off on average (13% of the gap). That passed our check. Against 9 measured levels in insulators, which are less surely assigned, HSE06 gave a value for 7, and was 0.54 eV off on average (8% of the insulator's calculated gap), mostly too low. That missed our marks, but beat predicting no change between like cases. Against 36 measured valence offsets at insulators, HSE06 was 0.73 eV off on average (36% of their size), mostly too low. That missed our marks, but beat predicting no change between like cases. HSE06's isotropic hyperfine couplings were a median of 22% from 9 measured ones. That missed our marks, but beat predicting no change between like cases."}], "members": [{"member": "0%: a dangling bond on Si, backed by three O, with Si", "note": "At mid-gap HSE06 has the charge +1 when bare, and 0 with the passivant.", "HSE06": 3.96, "HISS": 3.94, "r²SCAN": 4.09}, {"member": "25%: a dangling bond on Si, backed by three O, with Si₀.₇₅Ge₀.₂₅", "note": "At mid-gap HSE06 has the charge +1 when bare, and 0 with the passivant. Bare: In r²SCAN the search found a lower electronic state for charge −1, whose energy is given without a relaxation of its own.", "HSE06": 4.12, "HISS": 4.11, "r²SCAN": 4.24}], "agreement": {"margin": 0.05, "all methods": {"on_each_member's_sign": {"agree": 2, "disagree": 0}, "on_each_pair's_order": {"agree": 1, "disagree": 0}}, "HISS against HSE06": {"on_each_member's_sign": {"agree": 2, "disagree": 0}, "on_each_pair's_order": {"agree": 1, "disagree": 0}, "mean_difference": -0.015, "mean_absolute_difference_as_percent_of_the_mean_size": 0.4, "mean_absolute_difference_in_changes_between_members_as_percent_of_their_mean_size": 6.3}, "r²SCAN against HSE06": {"on_each_member's_sign": {"agree": 2, "disagree": 0}, "on_each_pair's_order": {"agree": 1, "disagree": 0}, "mean_difference": 0.125, "mean_absolute_difference_as_percent_of_the_mean_size": 3.1, "mean_absolute_difference_in_changes_between_members_as_percent_of_their_mean_size": 6.2}}}, {"quantity": "the energy that passivation takes up, in eV, with atoms exchanged with their elements and the Fermi level at mid-gap in the material that each member names", "methods_and_checks": [{"for": ["0%: a dangling bond on Si, backed by three O, with Si"], "about": "Plane-wave PAW DFT, with waves that fade out about a cutoff of 510 eV and end at 561, the one k-point (¼, ¼, ¼) and 0.01 eV of Gaussian smearing. The meta-GGA r²SCAN and the screened hybrid HSE06 each relaxed all the atoms, at a fixed lattice. The learned potential PET-MAD proposed the forms. Each defect is in its lowest held charge, and a group such as OH is whole unless a note says otherwise. A layer's band edges are calculated apart, in the same functional on a k-mesh, and lined up by the potential at its inner atoms. They are the bulk material's, and lack a thin layer's confinement, though a monolayer's are those of the lone sheet. A crystal's have r²SCAN's shift from spin–orbit coupling, which nothing else has, and a glass's lie in the tails of its bands. Against 10 measured activation energies of H₂'s reaction with dangling bonds and of the H's loss, with zero-point terms, HSE06 was 0.35 eV off on average (16% of their size). That missed our marks, but beat predicting no change between like cases. The others' mean misses were: HISS 0.36 eV (17%), r²SCAN 0.39 eV (18%). At the Si and Ge of a channel, its barriers counted from H₂ in the gas were on average 0.33 eV too low (21%), and its energies to free an H atom 0.48 eV too high (18%). Some of the measured barriers count from H₂ dissolved in the oxide, which could move that first error by 0.1 eV (6%) either way. Those are all in Si, SiGe, SiC or SiO₂, and no other material's, passivant's or step's energy was checked. r²SCAN's anharmonic X–H stretches were on average 2.6% from 12 measured ones, some of them on free surfaces. That failed our check, as it did no better between like cases than predicting no change. Against 10 measured levels of dangling bonds at Si and SiC under SiO₂, HSE06 was 0.58 eV off on average (28% of the gap). That failed our check, as it did no better between like cases than predicting no change. On Si its +1/0 levels were on average 0.31 eV too low (28%), and its 0/−1 levels 0.13 eV too high (12%). On SiC those of a C adatom over a second-layer C, which may not be the measured centre, were 2.01 eV too high (62%). Against 46 measured levels of main-group defects in bulk crystals, placed in the middle of such stacks' channels, HSE06 gave a value for 43, and was 0.13 eV off on average (7% of the gap). That missed our marks, but beat predicting no change between like cases. Against 24 measured levels of transition metals placed likewise, HSE06 was 0.18 eV off on average (13% of the gap). That passed our check. Against 9 measured levels in insulators, which are less surely assigned, HSE06 gave a value for 7, and was 0.54 eV off on average (8% of the insulator's calculated gap), mostly too low. That missed our marks, but beat predicting no change between like cases. Against 36 measured valence offsets at insulators, HSE06 was 0.73 eV off on average (36% of their size), mostly too low. That missed our marks, but beat predicting no change between like cases. HSE06's isotropic hyperfine couplings were a median of 22% from 9 measured ones. That missed our marks, but beat predicting no change between like cases. For SiO₂ on Si(110), the HSE06 barrier for holes from Si into amorphous SiO₂, as a mean over its interfaces, is 0.91 eV (20%) under the median of 4 laboratories' measurements. For SiO₂ on Si(110), the HSE06 barrier for electrons from the valence edge of Si into amorphous SiO₂, as a mean over its interfaces, is 0.33 eV (8%) under the median of 2 laboratories' measurements."}, {"for": ["25%: a dangling bond on Si, backed by three O, with Si₀.₇₅Ge₀.₂₅"], "about": "Plane-wave PAW DFT, with waves that fade out about a cutoff of 510 eV and end at 561, the one k-point (¼, ¼, ¼) and 0.01 eV of Gaussian smearing. The meta-GGA r²SCAN and the screened hybrid HSE06 each relaxed all the atoms, at a fixed lattice. The learned potential PET-MAD proposed the forms. Each defect is in its lowest held charge, and a group such as OH is whole unless a note says otherwise. A layer's band edges are calculated apart, in the same functional on a k-mesh, and lined up by the potential at its inner atoms. They are the bulk material's, and lack a thin layer's confinement, though a monolayer's are those of the lone sheet. A crystal's have r²SCAN's shift from spin–orbit coupling, which nothing else has, and a glass's lie in the tails of its bands. Against 10 measured activation energies of H₂'s reaction with dangling bonds and of the H's loss, with zero-point terms, HSE06 was 0.35 eV off on average (16% of their size). That missed our marks, but beat predicting no change between like cases. The others' mean misses were: HISS 0.36 eV (17%), r²SCAN 0.39 eV (18%). At the Si and Ge of a channel, its barriers counted from H₂ in the gas were on average 0.33 eV too low (21%), and its energies to free an H atom 0.48 eV too high (18%). Some of the measured barriers count from H₂ dissolved in the oxide, which could move that first error by 0.1 eV (6%) either way. Those are all in Si, SiGe, SiC or SiO₂, and no other material's, passivant's or step's energy was checked. r²SCAN's anharmonic X–H stretches were on average 2.6% from 12 measured ones, some of them on free surfaces. That failed our check, as it did no better between like cases than predicting no change. Against 10 measured levels of dangling bonds at Si and SiC under SiO₂, HSE06 was 0.58 eV off on average (28% of the gap). That failed our check, as it did no better between like cases than predicting no change. On Si its +1/0 levels were on average 0.31 eV too low (28%), and its 0/−1 levels 0.13 eV too high (12%). On SiC those of a C adatom over a second-layer C, which may not be the measured centre, were 2.01 eV too high (62%). Against 46 measured levels of main-group defects in bulk crystals, placed in the middle of such stacks' channels, HSE06 gave a value for 43, and was 0.13 eV off on average (7% of the gap). That missed our marks, but beat predicting no change between like cases. Against 24 measured levels of transition metals placed likewise, HSE06 was 0.18 eV off on average (13% of the gap). That passed our check. Against 9 measured levels in insulators, which are less surely assigned, HSE06 gave a value for 7, and was 0.54 eV off on average (8% of the insulator's calculated gap), mostly too low. That missed our marks, but beat predicting no change between like cases. Against 36 measured valence offsets at insulators, HSE06 was 0.73 eV off on average (36% of their size), mostly too low. That missed our marks, but beat predicting no change between like cases. HSE06's isotropic hyperfine couplings were a median of 22% from 9 measured ones. That missed our marks, but beat predicting no change between like cases."}], "members": [{"member": "0%: a dangling bond on Si, backed by three O, with Si", "note": "At mid-gap HSE06 has the charge +1 when bare, and 0 with the passivant.", "HSE06": -1.7, "HISS": -1.68, "r²SCAN": -1.76}, {"member": "25%: a dangling bond on Si, backed by three O, with Si₀.₇₅Ge₀.₂₅", "note": "At mid-gap HSE06 has the charge +1 when bare, and 0 with the passivant. Bare: In r²SCAN the search found a lower electronic state for charge −1, whose energy is given without a relaxation of its own.", "HSE06": -1.86, "HISS": -1.85, "r²SCAN": -1.9}], "agreement": {"margin": 0.05, "all methods": {"on_each_member's_sign": {"agree": 2, "disagree": 0}, "on_each_pair's_order": {"agree": 1, "disagree": 0}}, "HISS against HSE06": {"on_each_member's_sign": {"agree": 2, "disagree": 0}, "on_each_pair's_order": {"agree": 1, "disagree": 0}, "mean_difference": 0.015, "mean_absolute_difference_as_percent_of_the_mean_size": 0.8, "mean_absolute_difference_in_changes_between_members_as_percent_of_their_mean_size": 6.2}, "r²SCAN against HSE06": {"on_each_member's_sign": {"agree": 2, "disagree": 0}, "on_each_pair's_order": {"agree": 1, "disagree": 0}, "mean_difference": -0.05, "mean_absolute_difference_as_percent_of_the_mean_size": 2.8, "mean_absolute_difference_in_changes_between_members_as_percent_of_their_mean_size": 12.5}}}]}